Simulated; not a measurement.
{"formula": "RhPt2Zn", "space_group": "Cmmm", "property": "electric field gradients and quadrupole couplings", "method": {"name": "r²SCAN", "program": "dft", "known_error": "These runs use's own PAW data, which differ from the ground state's."}, "notes": ["The gradients are for atoms at rest. Vzz is the tensor's principal value of largest size. A coupling is the size of eQVzz/h, for the isotope's tabulated quadrupole moment Q (Stone, IAEA, INDC(NDS)-0833, 2021).", "Spin–orbit coupling is left out, which can move the gradients at and beside Pt. In our tests it moved some heavy elements' by next to nothing, and Bi's in Bi₂Se₃ by over half.", "We haven't compared a gradient at Pt with measurement, so the known error doesn't cover it."], "caution": "Some of these results are doubtful; see the notes after them.", "values": {"sites": {"Rh": {"Vzz_1e21_V_per_m2": 6.97, "asymmetry": 0.06}, "Pt": {"Vzz_1e21_V_per_m2": 7.15, "asymmetry": 0.26, "Vzz_axis": "at 41° to its shortest bond (to Zn)"}, "Zn": {"Vzz_1e21_V_per_m2": 3.02, "asymmetry": 0.2, "isotope": "67Zn", "quadrupole_coupling_size_MHz": 8.9, "highest_NQR_line_MHz": 2.65}}}, "structure": {"cell": {"a": 5.514, "b": 7.584, "c": 2.747}, "sites": [["Rh", "2a", 0, 0, 0], ["Pt", "4f", 0.25, 0.25, 0.5], ["Zn", "2b", 0.5, 0, 0]], "relaxed_in": "r²SCAN", "starting_structure": "a calculated one from the Alexandria database"}, "ground_state": {"method": "r²SCAN", "program": "dft", "energy_above_hull_meV_per_atom": 0, "magnetic_order": "none"}, "notes_on_the_results": {"notes": ["By Löwdin's projections in the DFT code, Pt's d orbitals hold 9.05 electrons, and dxy + dx²−y² − (dxz + dyz)/2 − dz² is −0.09, with z along the axis of Vzz. These counts move charge from anions to cations, so they compare only between sites with like neighbours, and to about 0.03 electron. A positive imbalance makes Vzz more positive, but uneven p orbitals, which aren't counted, often outweigh it.", "The gradient at Pt is what is left of large parts that cancel.", "At Rh and Zn, a coarser mesh of k-points may change the gradient by up to a quarter, or by 0.04 × 10²¹ V/m² where it is small."]}, "run_times": {"this_property": ["r²SCAN single point with electric field gradients (4 atoms, 16,800 k-points): 4.0 min on 4 vCPUs (Intel Xeon).", "r²SCAN single point with electric field gradients on a coarser k-mesh as a check (4 atoms, 6,750 k-points): 1.7 min on 4 vCPUs (Intel Xeon).", "r²SCAN single point (4 atoms, 3,456 k-points): 38 s on 4 vCPUs (AMD EPYC).", "Together these used 26 vCPU-minutes."]}}